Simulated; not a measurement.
{"formula": "CuSO4", "space_group": "Pnma", "property": "relaxed structure and ground state", "method": {"name": "PBEsol", "program": "VASP 6.6.1", "in_general": "The crystal is relaxed with density functional theory in VASP, a plane-wave PAW code, using PBEsol, a GGA functional, with spin. DFT starts from a learned potential's guess (PET-MAD or PET-OMat) where that lies near the starting structure, and from the starting structure too where the guess goes far. A few collinear magnetic orders are tried wherever a moment survives, and the relaxation keeps the starting symmetry unless such an order lowers it. All this is at 0 K, for perfectly ordered crystals, without zero-point energy, spin–orbit coupling, a Hubbard U or long-range dispersion forces. VASP gives the energies, forces and stresses, and our own optimiser moves the atoms and the cell, with the stress corrected for the finite cutoff."}, "caution": "Some of these results are doubtful; see the notes after them.", "structure": {"cell": {"a": 8.356, "b": 6.659, "c": 4.918}, "sites": [["Cu", "4a", 0, 0, 0], ["S", "4c", 0.184, 0.25, 0.4448], ["O", "4c", 0.1304, 0.25, 0.7272], ["O", "4c", 0.3691, 0.25, 0.4311], ["O", "8d", 0.1347, 0.0634, 0.3037]], "relaxed_in": "PBEsol", "starting_structure": "a measured one from the Crystallography Open Database", "before_relaxation": {"space_group": "Pnma", "cell": {"a": 8.409, "b": 6.709, "c": 4.833}, "sites": [["Cu", "4a", 0, 0, 0], ["S", "4c", 0.1836, 0.25, 0.4498], ["O", "4c", 0.1293, 0.25, 0.7353], ["O", "4c", 0.3646, 0.25, 0.4385], ["O", "8d", 0.1328, 0.0674, 0.3083]]}}, "values": {"volume_Å3_per_atom": 11.4, "density_g_per_cm3": 3.87, "formation_energy_eV_per_atom": -1.121, "band_gap_eV": 0.39, "least_direct_gap_eV": 0.51, "magnetic_order": "antiferromagnetic", "net_spin_moment_μB_per_formula_unit": 0.0, "largest_atomic_spin_moment_μB": 0.56}, "measured": ["Measured at an unlisted temperature: a = 8.409 Å, b = 6.709 Å and c = 4.833 Å (Wildner and Giester, Mineralogy and Petrology, 1988; COD 9009830). The relaxed volume is 0.4% larger. In the measured cell, the relaxed fractional coordinates put every atom within 0.06 Å of its measured place."], "notes_on_the_results": {"notes": ["Relaxed CuSO₄: space group Pnma, 24 atoms in the primitive cell, 11.40 Å³ per atom, 3.87 g/cm³", "Neighbours: Cu has 6 O (2 at 1.92, 2 at 2.02 and 2 at 2.40 Å) [CuO₆ octahedron, uneven bonds, angles 77 to 103°]. S has 4 O (1 at 1.46, 2 at 1.48 and 1 at 1.55 Å). O1 has 1 S at 1.46 Å and 2 Cu at 2.40 Å. O2 has 1 S at 1.55 Å and 2 Cu at 2.02 Å. O3 has 1 S at 1.48 Å and 1 Cu at 1.92 Å (S–O–Cu 135°). The shortest Cu–Cu distance is 3.33 Å.", "Formation energy: −1.121 eV per atom, from fcc Cu (space group Fm-3m), orthorhombic S₈ (space group Fddd) and O₂ molecules.", "Magnetism: antiferromagnetic, with no net moment. Spins are opposed in all of the Cu–Cu pairs at 3.33 Å. The spins form alternating (010) layers, 3.3 Å apart. The moments within atomic spheres, whose radii are about 0.4 of each atom's shortest bond and so grow with it, are Cu ±0.56 μB.", "This is the lowest state found from 13 collinear starts. On the structure relaxed from parallel spins, rougher runs with fewer k-points give the states these energies in meV per Cu, by the share of Cu–Cu pairs that are opposed: all at 3.31 Å, half at 4.86 Å and all at 4.89 Å, −32; this order (all at 3.31 Å, none at 4.86 Å and none at 4.89 Å), −32; all at 3.31 Å, half at 4.86 Å and none at 4.89 Å, −28; all at 3.31 Å, all at 4.86 Å and none at 4.89 Å, −23; parallel, 0. With each relaxed and with the full k-points, this state lies 37 meV per Cu below parallel spins. The order that is lowest in the list has no final run to set against this one, so the pattern of the opposed spins is in doubt. The list leaves out further states, from −20 up. In the list, the state at 0 is a metal.", "Band gap (PBEsol): 0.39 eV, indirect, from Γ to the zone-boundary point k = (0, 0.5, 0). The least direct gap is 0.51 eV, at a point near k = (0.24, 0.25, 0.01). Here k is in the reciprocal axes of the conventional cell."], "on_the_method": {"caveats": ["The order that is lowest in the list has no final run to set against this one, so the pattern of the opposed spins is in doubt."]}}, "run_times": {"this_calculation": ["VASP, PBEsol single point, 18 runs: from 38 s (24 atoms, 48 k-points, spin-polarised, light settings) to 8.2 min (48 atoms, 32 k-points, spin-polarised, light settings) on 32 vCPUs, summing to 54 min.", "The learned potential PET-OMat, finite-difference Hessian to precondition DFT's relaxation, 2 runs (24 atoms): 7 to 8 s each on 4 vCPUs (AMD EPYC).", "VASP, PBEsol relaxation, 2 runs (24 atoms, spin-polarised): 4.2 min (54 k-points, 4 steps) and 18 min (72 k-points, 6 steps) on 32 vCPUs.", "VASP, PBEsol single point with band energies (24 atoms, 72 k-points, bands at 239 k-points, spin-polarised): 9.7 min on 32 vCPUs (Intel Xeon).", "Together these used 46 vCPU-hours."]}}